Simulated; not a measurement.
{"formula": "TiCoPtZn", "space_group": "F-43m", "property": "altermagnetism and spin splitting", "method": {"name": "r²SCAN", "program": "dft", "known_error": "Its classing of a given order agreed with a second analysis for all 137 antiferromagnets in our tests, so it is as sure as the calculated order and structure."}, "notes": ["The values leave out spin–orbit coupling.", "The remaining notes are on the crystal's structure and ground state.", "r²SCAN can give a metal moments that are too large, or that the real one lacks, and can choose the wrong order."], "caution": "The crystal's structure or ground state is in some doubt; see the notes after the results.", "structure": {"cell": {"a": 6.035}, "sites": [["Ti", "4a", 0, 0, 0], ["Co", "4c", 0.25, 0.25, 0.25], ["Pt", "4d", 0.75, 0.75, 0.75], ["Zn", "4b", 0.5, 0.5, 0.5]], "relaxed_in": "r²SCAN", "starting_structure": "a calculated one from the Alexandria database"}, "values": {"is_altermagnet": false, "largest_spin_moment_within_a_sphere_μB": 1.59}, "ground_state": {"method": "r²SCAN", "program": "dft", "energy_above_hull_meV_per_atom": 0, "magnetic_order": "antiferromagnetic"}, "notes_on_the_results": {"notes": ["In the calculated order, spins are opposed in 2/3 of the Co–Co pairs at 4.27 Å and in none at 6.03 Å. The real crystal's pattern can be another.", "It isn't an altermagnet, since a translation takes one spin's atoms to the other's, which makes the two spins' bands the same at every k-point. None of the orders that were searched is one.", "The remaining notes are on the crystal's structure and ground state.", "The crystal's relaxation moved far from the starting structure.", "The crystal's relaxation began in space group I-4m2 with 4 atoms in the primitive cell, and ended within 0.03 Å of the higher symmetry of space group F-43m."]}}